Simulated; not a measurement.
{"material": "Y2Mo3Si4", "space_group": "P2_1/c (14)", "method": "Plane-wave PAW DFT in our DFT code, on a perfect, fully ordered crystal, which may really be disordered, or stable only at another pressure or temperature. The main method, r²SCAN, relaxed it at 0 K within its space group, and searched its primitive cell for a lower electronic or magnetic state. Its Fermi surface is in r²SCAN, PBEsol, LAK (the meta-GGA of Lebeda, Aschebrock and Kümmel), HSE06 and r²SCAN with spin–orbit coupling, all from that structure and any moments, with no further search. Spin–orbit coupling is left out unless it's named. The interpolated bands were cut into sheets at a row of energies, for a thermal mean at 295 K, and Chambers's formula was summed over the electrons' semiclassical orbits on them, without magnetic breakdown. Except in any section on phonons, the scattering isn't calculated. Every state is assumed to have either the same mean free path λ or the same relaxation time, whose size then cancels from the weak-field Hall coefficient. In r²SCAN with spin–orbit coupling the sheets are the program's coarser ones, since the run with the usual ones failed. The Hall tensors for assumed scattering in r²SCAN with spin–orbit coupling, at 295 K, and any bands' parts of them, come instead from further runs, in which our own code summed the weak-field limit of Chambers's formula over the sheets' triangles, with no orbits. Those sheets were cut at the usual accuracy.", "definitions": "The Hall tensor R is that of E = (R B) × J, and is negative for electrons. Its mean is a third of its trace. The Hall density is 1/|eR|, from that mean, and counts the carriers only for a single round pocket. ρλ is the resistivity times an equal path, and its mean is that of the mean conductivity. The Hall mobility is the size of the mean R over the mean resistivity, so in an anisotropic metal it mixes directions. It's left out where the anisotropy is extreme, or puts it above the mobility for every choice of axes. The ballistic conductance is per area of the named plane. x lies along a, y in the plane of a and b, and z at right angles to both.", "tests": "Our tests, as shares of a Hall tensor's largest component (or of 0.5e-10 m³/C, if that is more), for assumed scattering: in the main method, finer meshes and sheets moved about 4,000 metals' tensors at 0 K by a median 0.3%, about one in 100 by over 10%, and the worst by 56%. Our own sum over the triangles stands in for the orbits where the usual sheets failed, where ρλ differs over tenfold between directions, or where the tensors at 0 and 295 K lie very far apart. In PBEsol, VASP with BoltzTraP2 repeated 131 cells of up to 8 atoms within a median 2.5% for equal paths and 5% for equal times, though a tenth were over about 20% off, and the worst 73%. The finer settings moved the mean transverse magnetoresistance at 100 T nm by a median 0.3% of itself and up to 20%, where it's over 0.001%. HSE06's k-mesh is twice as coarse as the others', and neither it nor the phonons' meshes were tested.", "lab_check": "Our Hall coefficients missed their lab check, which was fixed beforehand for equal paths. In 15 nonmagnetic compounds at room temperature, two of them silicides and none an aluminide, the main method's differed from the measured ones by a median 59%, with one sign wrong, and 5 of 14 elements' signs were wrong too. For equal times the compounds' differed by 57%, with no sign wrong. With the phonons' own scattering they differed by 39%, with no sign wrong, in the 14 that gave a value. Most of the measurements are of films or were read off figures, and three doubtful ones were left out. Other studies of three of our worst misses, which we looked for only afterwards, differ from those used by up to tenfold and lie nearer to ours, so these figures may overstate our errors up to twofold.", "doubts": ["Some of these results are doubtful; see the notes after them."], "with_the_phonons'_scattering": "Its phonons weren't calculated, so its stability is unchecked too.", "Hall_coefficient_at_295_K_for_assumed_scattering_1e-10_m3_C": {"r²SCAN": {"equal_mean_free_paths": {"xx": -0.726, "xz": -3.77, "yy": -13.0, "zx": -2.56, "zz": -29.8, "mean": -14.5}, "equal_relaxation_times": {"xx": -5.24, "xz": -6.01, "yy": -11.2, "zx": -5.89, "zz": -20.2, "mean": -12.2}}, "PBEsol": {"equal_mean_free_paths": {"xx": 0.114, "xz": -2.96, "yy": -11.8, "zx": -1.4, "zz": -24.9, "mean": -12.2}, "equal_relaxation_times": {"xx": -3.05, "xz": -4.83, "yy": -12.0, "zx": -4.29, "zz": -17.4, "mean": -10.8}}, "LAK": {"equal_mean_free_paths": {"xx": -2.18, "xz": -3.18, "yy": -14.3, "zx": -2.18, "zz": -33.4, "mean": -16.6}, "equal_relaxation_times": {"xx": -7.21, "xz": -6.66, "yy": -10.9, "zx": -6.39, "zz": -23.5, "mean": -13.9}}, "HSE06": {"equal_mean_free_paths": {"xx": -5.17, "xz": -8.89, "yy": -21.3, "zx": -8.06, "zz": -45.7, "mean": -24.0}, "equal_relaxation_times": {"xx": -13.3, "xz": -15.3, "yy": -24.1, "zx": -14.8, "zz": -41.5, "mean": -26.3}}, "r²SCAN with spin–orbit coupling": {"equal_mean_free_paths": {"xx": -0.905, "xz": -3.21, "yy": -12.9, "zx": -2.09, "zz": -30.4, "mean": -14.7}, "equal_relaxation_times": {"xx": -7.31, "xz": -5.68, "yy": -10.9, "zx": -5.62, "zz": -21.9, "mean": -13.4}}}, "its_mean_for_equal_paths": {"sign": "All 5 methods with a value have it negative, though they share that assumption.", "range_across_methods_1e-10_m3_C": 11.8, "as_percent_of_their_mean_size": 72.0}, "from_that_mean": {"r²SCAN": {"sign": "as of electrons", "Hall_density_1e22_per_cm3": 0.43, "Hall_density_per_atom": 0.0721, "Hall_mobility_for_each_nm_of_path_cm2_V_s": 2.74}, "PBEsol": {"sign": "as of electrons", "Hall_density_1e22_per_cm3": 0.512, "Hall_density_per_atom": 0.0859, "Hall_mobility_for_each_nm_of_path_cm2_V_s": 2.56}, "LAK": {"sign": "as of electrons", "Hall_density_1e22_per_cm3": 0.376, "Hall_density_per_atom": 0.063, "Hall_mobility_for_each_nm_of_path_cm2_V_s": 2.89}, "HSE06": {"sign": "as of electrons", "Hall_density_1e22_per_cm3": 0.26, "Hall_density_per_atom": 0.0435, "Hall_mobility_for_each_nm_of_path_cm2_V_s": 3.54}, "r²SCAN with spin–orbit coupling": {"sign": "as of electrons", "Hall_density_1e22_per_cm3": 0.424, "Hall_density_per_atom": 0.0711, "Hall_mobility_for_each_nm_of_path_cm2_V_s": 2.69}}, "by_band_in_r²SCAN_for_equal_paths": {"about": "The bands near the Fermi level, upwards in energy, but for those with next to no part. Two that a screw axis sticks together on a face of the zone count as one.", "bands": [{"percent_of_the_conductivity": 46.3, "part_of_the_mean_Hall_coefficient_1e-10_m3_C": 21.0}, {"percent_of_the_conductivity": 53.7, "part_of_the_mean_Hall_coefficient_1e-10_m3_C": -35.5}]}, "magnetoresistance": {"about": "The rise of the resistivity in a field, in % and to no finer than 0.001, for equal paths. It depends only on the field times the path. A mean is over fields and currents along x, y and z. These values have no lab check.", "transverse_mean": {"r²SCAN": {"100 T nm": 4.4, "1000 T nm": 110.0}, "PBEsol": {"100 T nm": 4.3, "1000 T nm": 100.0}, "LAK": {"100 T nm": 4.5, "1000 T nm": 110.0}, "HSE06": {"100 T nm": 4.6, "1000 T nm": 130.0}, "r²SCAN with spin–orbit coupling": {"100 T nm": 4.1, "1000 T nm": 110.0}}, "longitudinal_mean": {"r²SCAN": {"100 T nm": 2.2, "1000 T nm": 32.0}, "PBEsol": {"100 T nm": 2.0, "1000 T nm": 31.0}, "LAK": {"100 T nm": 2.4, "1000 T nm": 34.0}, "HSE06": {"100 T nm": 2.7, "1000 T nm": 34.0}, "r²SCAN with spin–orbit coupling": {"100 T nm": 1.8, "1000 T nm": 29.0}}, "in_r²SCAN_at_100_T_nm": {"field along x": {"current along x": 1.9, "current along y": 4.9, "current along z": 5.0}, "field along y": {"current along x": 3.9, "current along y": 2.2, "current along z": 4.6}, "field along z": {"current along x": 3.8, "current along y": 4.1, "current along z": 2.5}}}, "Fermi_surface": {"r²SCAN": {"rho_lambda_1e-16_ohm_m2": {"xx": 59.7, "xz": -2.98, "yy": 46.8, "zx": -2.98, "zz": 54.3, "mean": 53.0}, "mean_speed_1e5_m_s": 2.46, "ballistic_conductance_1e15_S_m2": {"(001)": 0.138, "(100)": 0.136, "(010)": 0.148, "(110)": 0.146, "(101)": 0.141, "(011)": 0.148, "(111)": 0.143}}, "PBEsol": {"rho_lambda_1e-16_ohm_m2": {"xx": 54.9, "xz": -3.82, "yy": 42.2, "zx": -3.82, "zz": 48.1, "mean": 47.7}, "mean_speed_1e5_m_s": 2.28, "ballistic_conductance_1e15_S_m2": {"(001)": 0.155, "(100)": 0.151, "(010)": 0.165, "(110)": 0.161, "(101)": 0.159, "(011)": 0.166, "(111)": 0.161}}, "LAK": {"rho_lambda_1e-16_ohm_m2": {"xx": 61.8, "xz": -2.08, "yy": 51.2, "zx": -2.08, "zz": 60.8, "mean": 57.5}, "mean_speed_1e5_m_s": 2.55, "ballistic_conductance_1e15_S_m2": {"(001)": 0.124, "(100)": 0.127, "(010)": 0.135, "(110)": 0.135, "(101)": 0.127, "(011)": 0.135, "(111)": 0.13}}, "HSE06": {"rho_lambda_1e-16_ohm_m2": {"xx": 69.3, "xz": -0.284, "yy": 61.1, "zx": -0.284, "zz": 75.0, "mean": 68.0}, "mean_speed_1e5_m_s": 2.98, "ballistic_conductance_1e15_S_m2": {"(001)": 0.101, "(100)": 0.11, "(010)": 0.113, "(110)": 0.115, "(101)": 0.103, "(011)": 0.112, "(111)": 0.109}}, "r²SCAN with spin–orbit coupling": {"rho_lambda_1e-16_ohm_m2": {"xx": 61.1, "xz": -2.57, "yy": 48.7, "zx": -2.57, "zz": 55.9, "mean": 54.7}, "mean_speed_1e5_m_s": 2.39, "ballistic_conductance_1e15_S_m2": {"(001)": 0.133, "(100)": 0.131, "(010)": 0.142, "(110)": 0.141, "(101)": 0.136, "(011)": 0.144, "(111)": 0.138}}}, "at_0_K": {"Hall_coefficient_1e-10_m3_C": {"r²SCAN": {"equal_mean_free_paths": {"xx": -26.1, "xz": -7.57, "yy": -28.1, "zx": -6.05, "zz": -53.8, "mean": -36.0}, "equal_relaxation_times": {"xx": -25.3, "xz": -12.5, "yy": -14.7, "zx": -12.8, "zz": -26.9, "mean": -22.3}}, "PBEsol": {"equal_mean_free_paths": {"xx": -3.78, "xz": -5.05, "yy": -20.5, "zx": -1.86, "zz": -43.2, "mean": -22.5}, "equal_relaxation_times": {"xx": -8.02, "xz": -4.93, "yy": -7.63, "zx": -4.04, "zz": -18.9, "mean": -11.5}}, "LAK": {"equal_mean_free_paths": {"xx": -39.0, "xz": -7.14, "yy": -42.8, "zx": -6.55, "zz": -61.2, "mean": -47.7}, "equal_relaxation_times": {"xx": -31.9, "xz": -15.7, "yy": -18.3, "zx": -15.4, "zz": -33.7, "mean": -28.0}}, "HSE06": {"equal_mean_free_paths": {"xx": -35.0, "xz": -21.3, "yy": -32.9, "zx": -18.8, "zz": -74.9, "mean": -47.6}, "equal_relaxation_times": {"xx": -35.3, "xz": -27.7, "yy": -39.5, "zx": -25.6, "zz": -72.2, "mean": -49.0}}, "r²SCAN with spin–orbit coupling": {"equal_mean_free_paths": {"xx": -24.8, "xz": -6.45, "yy": -23.9, "zx": -5.34, "zz": -52.0, "mean": -33.6}, "equal_relaxation_times": {"xx": -21.6, "xz": -10.3, "yy": -10.2, "zx": -9.77, "zz": -32.2, "mean": -21.3}}}, "largest_change_of_a_component_with_finer_meshes_and_sheets_in_r²SCAN": {"equal_mean_free_paths": {"1e-10_m3_C": 0.1, "percent_of_the_largest_component": 0.2}, "equal_relaxation_times": {"1e-10_m3_C": 0.065, "percent_of_the_largest_component": 0.2}}}, "copper_calculated_likewise": {"Hall_coefficient_at_295_K_1e-10_m3_C": {"with_the_phonons'_scattering": {"r²SCAN": -0.399, "PBEsol": -0.389, "RPBE": -0.477}, "equal_mean_free_paths": {"r²SCAN": -0.357, "PBEsol": -0.358, "LAK": -0.35, "HSE06": -0.375}, "equal_relaxation_times": {"r²SCAN": -0.452, "PBEsol": -0.453, "LAK": -0.444, "HSE06": -0.472}}, "transverse_magnetoresistance_at_100_T_nm_percent": {"r²SCAN": 0.027, "PBEsol": 0.027, "LAK": 0.027, "HSE06": 0.028}}, "structure_in_r²SCAN": {"conventional_cell": {"lengths_A": [6.8467, 6.9116, 6.7388], "angles_deg": [90.0, 108.87, 90.0]}, "primitive_vectors_A": [[6.8467, 0.0, 0.0], [0.0, 6.9116, 0.0], [-2.1797, 0.0, 6.3765]], "fractional_sites": [["Y", 0.3088, 0.17, 0.4373], ["Y", 0.6912, 0.67, 0.0627], ["Y", 0.6912, 0.83, 0.5627], ["Y", 0.3088, 0.33, 0.9373], ["Mo", 0.0, 0.0, 0.0], ["Mo", 0.0, 0.5, 0.5], ["Mo", 0.2495, 0.6624, 0.2511], ["Mo", 0.7505, 0.1624, 0.2489], ["Mo", 0.7505, 0.3376, 0.7489], ["Mo", 0.2495, 0.8376, 0.7511], ["Si", 0.0055, 0.6313, 0.8726], ["Si", 0.9945, 0.1313, 0.6274], ["Si", 0.9945, 0.3687, 0.1274], ["Si", 0.0055, 0.8687, 0.3726], ["Si", 0.4093, 0.5453, 0.6306], ["Si", 0.5907, 0.0453, 0.8694], ["Si", 0.5907, 0.4547, 0.3694], ["Si", 0.4093, 0.9547, 0.1306]]}, "notes_on_the_results": {"doubts": ["In HSE06 the program warned of a possible lower state, with a gap or unpaired spins, though true metals can get that warning too. None was searched for."]}, "run_times": ["r²SCAN relaxation of the crystal, with a search for lower electronic states, in our DFT code (18 atoms): 259 s on 32 vCPUs (AMD EPYC).", "r²SCAN Fermi sheets at 295 K, with their orbits in a magnetic field, in our DFT code (18 atoms): 522 s on 16 vCPUs (Intel Xeon).", "r²SCAN Fermi sheets at 0 K, with their orbits in a magnetic field, in our DFT code, 2 runs (18 atoms): 123 to 167 s each on 16 vCPUs (Intel Xeon).", "PBEsol Fermi sheets at 295 K, with their orbits in a magnetic field, in our DFT code (18 atoms): 549 s on 16 vCPUs (Intel Xeon).", "PBEsol Fermi sheets at 0 K, with their orbits in a magnetic field, in our DFT code (18 atoms): 95 s on 16 vCPUs (AMD EPYC 9755).", "LAK Fermi sheets at 295 K, with their orbits in a magnetic field, in our DFT code (18 atoms): 292 s on 16 vCPUs (AMD EPYC).", "LAK Fermi sheets at 0 K, with their orbits in a magnetic field, in our DFT code (18 atoms): 159 s on 16 vCPUs (Intel Xeon).", "HSE06 Fermi sheets at 295 K, with their orbits in a magnetic field, in our DFT code (18 atoms): 353 s on 16 vCPUs (Intel Xeon).", "HSE06 Fermi sheets at 0 K, with their orbits in a magnetic field, in our DFT code (18 atoms): 168 s on 16 vCPUs (AMD EPYC).", "r²SCAN with spin–orbit coupling Fermi sheets at 295 K, with their orbits in a magnetic field, in our DFT code, in which at least one calculation stopped for want of memory: 1,593 s on 16 vCPUs (AMD EPYC 9755).", "r²SCAN with spin–orbit coupling Fermi sheets at 295 K, with their orbits in a magnetic field, in our DFT code (18 atoms): 213 s on 16 vCPUs (Intel Xeon).", "r²SCAN with spin–orbit coupling Fermi sheets at 0 K, with their orbits in a magnetic field, in our DFT code (18 atoms): 319 s on 16 vCPUs (Intel Xeon).", "r²SCAN with spin–orbit coupling Fermi sheets at 295 K, for the sum over their triangles, in our DFT code, in which at least one calculation stopped for want of memory (18 atoms): 533 s on 16 vCPUs (Intel Xeon).", "r²SCAN with spin–orbit coupling Fermi sheets at 295 K, for the sum over their triangles, in our DFT code (18 atoms): 1,511 s on 32 vCPUs (Intel Xeon)."]}